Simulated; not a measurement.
{"formula": "BaSrNb4O12", "space_group": "P4/mmm", "property": "band gap under pressure", "method": {"name": "r²SCAN, from cells of slightly less and more volume with the shape and atoms relaxed, at 0 K", "program": "dft", "known_error": "In our tests of r²SCAN on nine mostly stiff crystals without moments, the gap's dE/d ln V was on average 1.0 eV from the measured one and its dE/dP 7 meV per GPa, though a soft crystal's error per GPa can be many times that."}, "notes": ["The remaining notes are on the crystal's structure and ground state.", "The gap in r²SCAN is typically 20 to 30% too narrow, by our tests."], "caution": "Some of these results are doubtful; see the notes after them.", "values": {"gap_slope_with_pressure_meV_per_GPa": 11.2, "gap_slope_with_log_volume_eV": -2.27, "least_direct_gap_slope_with_log_volume_eV": null, "hydrostatic_bulk_modulus_GPa": 203}, "structure": {"cell": {"a": 5.622, "c": 7.949}, "sites": [["Ba", "1a", 0, 0, 0], ["Sr", "1d", 0.5, 0.5, 0.5], ["Nb", "4i", 0, 0.5, 0.252], ["O", "2e", 0, 0.5, 0.5], ["O", "2f", 0, 0.5, 0], ["O", "8r", 0.2518, 0.2518, 0.2546]], "relaxed_in": "r²SCAN", "starting_structure": "a calculated one from the Materials Project"}, "ground_state": {"method": "r²SCAN", "program": "dft", "energy_above_hull_meV_per_atom": 86, "band_gap_eV": 1.88, "magnetic_order": "none"}, "notes_on_the_results": {"notes": ["With 2% less and more volume (steps of 0.02 in ln V), and the shape and atoms relaxed, the pressure changes by +4.24 and −3.89 GPa, which is a bulk modulus of 203 GPa. Each 1% of volume changes a by 0.33% and c by 0.34%.", "The r²SCAN gap changes by +45 meV when squeezed and by −46 meV when stretched, so dE/d ln V is −2.27 eV and dE/dP is 11.2 meV per GPa.", "The least direct gap is given no slope, since the cell folds the bands of a smaller one.", "A small strain leads to a lower energy, so the structure may be unstable, and these results are for it with its symmetry kept."]}, "run_times": {"this_property": ["r²SCAN relaxation in a fixed cell, 5 runs (18 atoms, 150 k-points): from 10 s (2 steps) to 18 s (4 steps) on 16 vCPUs, summing to 61 s.", "r²SCAN single point with band energies, 3 runs (18 atoms, 36 k-points, bands at 26 k-points): 11 to 15 s each on 4 vCPUs, summing to 37 s.", "Together these used 19 vCPU-minutes."]}}